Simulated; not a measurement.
{"formula": "La2FePt3Si4", "space_group": "P-4m2", "property": "relaxed structure and formation energy", "method": {"name": "r²SCAN", "program": "dft", "known_error": "On magnetic metals in our tests, it missed measured formation enthalpies by 0.08 eV per atom and volumes by 2% on average. Its competing phases and elements may have used any of our builds. Put on one zero, their energies agreed within 0.13 meV per atom in nine of ten, but about one magnetic run in fifty ended in another state."}, "notes": ["A learned potential took the relaxation's first steps, and DFT finished it. No distortion of lower symmetry was looked for, except any that an order of spins or orbitals brings, so the crystal may be unstable against one.", "The values with spin–orbit coupling rest on a further run, with no atom moved and the spins started along c. All the others leave it out.", "The hull is built from a list of measured and predicted phases of these elements, in the same method. Most of those were relaxed by a learned potential and then loosely by DFT, which in a few left the potential's cell as it was.", "In our tests the cohesive energies of 22 transition metals missed by 0.4 eV per atom on average, and a compound carries its elements' errors in proportion.", "The states at the Fermi level are averaged over about 0.1 eV.", "A label such as Pt1 counts that element's sites, in the structure's order.", "Our list of phases has no other structure of this formula, so none was compared.", "r²SCAN puts the magnetic metals Cr, Fe and Co too low in energy beside many of their compounds, so one that has been made can seem unstable, most of all where that element is among its competing phases. In our tests, the formation energies of CoSb, Co₂P, Zr₂Co, HfCo₂, FeGe, FeSi and Cr₃Si lay about 0.1 to 0.2 eV per atom above measured ones, but those of Pt's alloys with Cr or Fe (CrPt₃, FePt, FePt₃ and Fe₃Pt) lay about as far below.", "r²SCAN can give a metal moments that are too large, or that the real one lacks, and can choose the wrong order."], "values": {"formation_energy_eV_per_atom": -1.035, "energy_above_hull_meV_per_atom": 7, "cohesive_energy_eV_per_atom": 5.86, "band_gap_eV": 0.0, "states_at_fermi_level_per_eV_per_atom": 0.4, "unenhanced_sommerfeld_coefficient_mJ_per_K2_per_mol_of_atoms": 0.95, "density_g_per_cm3": 9.48, "volume_Å3_per_atom": 18.06, "magnetic_order": "antiferromagnetic", "kind_of_order_is_decided_in_this_method": true, "net_moment_μB_per_formula_unit": 0.0, "formation_energy_with_spin_orbit_eV_per_atom": -1.032, "band_gap_with_spin_orbit_eV": 0.0, "states_at_fermi_level_with_spin_orbit_per_eV_per_atom": 0.41, "dimensions_of_bonding": 3, "is_polar": false, "nearest_neighbours_Å": {"Pt–Si": 2.44, "Fe–Si": 2.47, "La–Si": 3.26}, "neighbours": {"La": "8 Si at 3.26 Å, 6 Pt (4 at 3.26 and 2 at 3.30 Å) and 2 Fe at 3.30 Å [1 more Si at 3.78 Å]", "Fe": "4 Si at 2.47 Å, 4 Pt at 3.01 Å and 4 La at 3.30 Å", "Pt1": "4 Si at 2.47 Å, 4 Fe at 3.01 Å and 4 La at 3.30 Å", "Pt2": "5 Si (4 at 2.44 and 1 at 2.52 Å) and 4 La at 3.26 Å", "Si1 and Si2": "4 Pt at 2.44 Å, 4 Si at 3.01 Å and 4 La at 3.26 Å", "Si3": "2 Fe at 2.47 Å, 3 Pt (2 at 2.47 and 1 at 2.52 Å) and 4 La at 3.26 Å [1 more La at 3.78 Å]"}, "shortest_distances_of_other_pairs_Å": {"Pt–Pt": 3.85}, "lowest_mixture_of_other_formulas": [{"formula": "LaPt2Si2", "space_group": "P4/nmm", "share_of_atoms": 0.667, "formation_energy_eV_per_atom": -1.189, "structure_is_from": "the Materials Project"}, {"formula": "La2PtSi3", "space_group": "P6/mmm", "share_of_atoms": 0.2, "formation_energy_eV_per_atom": -1.102, "structure_is_from": "our own calculations"}, {"formula": "Fe3Si", "space_group": "Pm-3n", "share_of_atoms": 0.133, "formation_energy_eV_per_atom": -0.217, "structure_is_from": "our own calculations"}], "energy_above_that_mixture_meV_per_atom": 7}, "structure": {"cell": {"a": 4.256, "c": 9.971}, "sites": [["La", "2g", 0, 0.5, 0.2523], ["Fe", "1a", 0, 0, 0], ["Pt", "1b", 0.5, 0.5, 0], ["Pt", "2g", 0, 0.5, 0.6208], ["Si", "1c", 0.5, 0.5, 0.5], ["Si", "1d", 0, 0, 0.5], ["Si", "2g", 0, 0.5, 0.8734]], "relaxed_in": "r²SCAN", "before_relaxation": {"source": "a calculated one from the Alexandria database", "space_group": "P-4m2", "cell": {"a": 4.258, "c": 9.943}, "sites": [["La", "2g", 0, 0.5, 0.2518], ["Fe", "1a", 0, 0, 0], ["Pt", "1b", 0.5, 0.5, 0], ["Pt", "2g", 0, 0.5, 0.624], ["Si", "1c", 0.5, 0.5, 0.5], ["Si", "1d", 0, 0, 0.5], ["Si", "2g", 0, 0.5, 0.8775]]}}, "notes_on_the_results": {"notes": ["The formation energy is relative to double hcp La, ferromagnetic bcc Fe, fcc Pt and diamond Si.", "The Fe₃Si in the mixture lies 15 meV per atom below a measured form, which is in space group Fm-3m (COD 9015475)."]}, "run_times": {"relaxation_and_ground_state": ["The learned potential PET-OMat, first guess at the structure, which DFT may not use (10 atoms): 16 s on 4 vCPUs (AMD EPYC).", "r²SCAN single point, 4 runs (10 atoms): from 11 s (256 k-points, light settings) to 33 s (324 k-points, spin-polarised, light settings) on 4 vCPUs (AMD EPYC), summing to 81 s.", "r²SCAN single point, 8 runs (spin-polarised): from 16 s (20 atoms, 128 k-points, light settings) to 45 s (40 atoms, 81 k-points, light settings) on 16 vCPUs (AMD EPYC), summing to 3.3 min.", "r²SCAN relaxation (10 atoms, 256 k-points, spin-polarised, 7 steps): 1.9 min on 16 vCPUs (AMD EPYC).", "r²SCAN relaxation, 2 runs (spin-polarised, 4 steps): 24 s (10 atoms, 486 k-points) and 30 s (20 atoms, 100 k-points) on 16 vCPUs (AMD EPYC).", "r²SCAN single point with band energies (20 atoms, 256 k-points, bands at 72 k-points, spin-polarised): 55 s on 16 vCPUs (AMD EPYC).", "r²SCAN single point with density of states (20 atoms, 75 k-points, 600-point k-mesh for the density of states, spin-polarised): 42 s on 16 vCPUs (AMD EPYC).", "r²SCAN+SOC single point with density of states (20 atoms, 75 k-points, 600-point k-mesh for the density of states): 79 s on 16 vCPUs (AMD EPYC).", "Together these used 2.5 vCPU-hours."]}}